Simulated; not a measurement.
{"what": "The passage of one W atom through graphene with a single C vacancy.", "series": ["Metals through graphene with a single C vacancy (the metal changes)", "W through graphene with a single C vacancy, under biaxial tension (the strain changes)", "W through openings in graphene (the opening changes)"], "method": "Plane-wave PAW DFT in our DFT code, with a smooth cutoff about 390 eV, Gaussian smearing of 0.05 eV, a dipole correction and a search for lower electronic states at each minimum and top. Structures, and every value that names no other method, are from r²SCAN+rVV10 on a shifted 2×2 k-mesh, at its own lattice constant. The values of HSE06+rVV10, rev-vdW-DF2, RPBE are single points at those structures, and not their own minima or saddles. HSE06's rVV10 has our DFT code's own fitted damping. RPBE has no dispersion. Each value under energies includes the change that r²SCAN+rVV10 gave on a shifted 4×4 k-mesh. The periodic cell is neutral, with one guest, and the sheet free-standing, with no substrate, metal film or field. Energies are static, with no zero-point or thermal terms, and with collinear spin and no spin–orbit coupling.", "search": "The learned potential PET-MAD-S 1.6 proposed the structures: it dropped the atom on up to ten spots of each face (or of one, where they're alike) and put it at 16 random places in the sheet, all within 2.3 Å of the defect's middle, and relaxed 15 ways through, of which 1 had its minima relaxed in DFT. The minima and tops given here were then relaxed in r²SCAN+rVV10, with every atom free and the cell fixed, the tops by a climbing elastic band. The atom was also dropped into the widest channel in r²SCAN+rVV10 itself. The path is the lowest over all those hops, which may be joined through copies by symmetry. Hops that looked far lower than the highest weren't climbed. No path was tried on which the atom stays behind in place of one of the sheet's, so a lower route may exist.", "lab_check": "The barriers are unchecked, as we found no measured one for a metal's passage through a known opening. Against related measurements, mostly on supported sheets or bulk crystals, r²SCAN+rVV10 missed two of our marks. Taking a top under the free atom's energy plus 0.3 eV as passable, it gave 4 of 5 reported outcomes (3 of them inferred with DFT's help), but not the only one that was blocked, Au at bilayer silica. For K on graphene it gave a binding 46% (0.46 eV) stronger, and a height just over 7% lower, than those on graphite, against marks of 25% and 7%. It met our marks on 6 bond lengths in graphene's holes (1.2% off on average; 4 are EXAFS fits of N-doped carbon powders) and on adatoms' sites and magnetism (5 of 6 right, but not Co's site).", "known_errors": "The search can miss a lower path or minimum. A second one, with other random starts and twice the effort, moved 5 of 58 random cases' barriers by over 0.1 eV: one down by 0.4 eV (53%), and four up by 8 to 14%. Another learned potential led DFT to a barrier over 0.1 eV lower in 2 of 27 (by 4 to 5%), and to such a deeper minimum in 1 of 28 (by 7% of its binding). Cells about twice as large moved 10 barriers by 0.05 eV on average (1.5% of their mean, but 45% of the smallest), and their binding energies by up to 7%, though the cases that depend most on the k-mesh weren't among them. In 4 cases VASP, on the same structures, differed by up to 0.02 eV in the barrier (at most 8%) and up to 0.13 eV in the binding energy (29% of that one).", "definitions": "A minimum counts if the guest has pulled none of the sheet's atoms from its place and lies within 3.1 Å of the defect's axis, or else only where no other was found. A landing is the lowest such one that an atom dropped from that side relaxed into, which can lie within the sheet, or at which the proposed paths stopped at over 0.5 Å from the middle on that side, if the way from there has the same top. A barrier is the path's top over that landing, so it leaves out the energy to get away again afterwards. The binding energy is the free atom's and the empty sheet's, less that of the deepest minimum that counts, which needn't lie on the path. A height is over the sheet's middle plane, as that lies about the atom. The solid metal is bcc W.", "empty_sheet": {"cell": "C71", "unstrained_lattice_constant_A": 2.455, "faces_are_alike": true, "widest_straight_channel_radius_to_the_nuclei_A": 1.4, "buckling_A": 0.01, "cell_moment_muB": {"r²SCAN+rVV10": 2.0, "HSE06+rVV10": 2.0, "rev-vdW-DF2": 1.86, "RPBE": 1.96}, "work_function_of_the_upper_face_eV": 4.51, "about": "This is the lowest form that was found from starts near the plain cut. One whose atoms have hopped to other sites could be lower.", "largest_move_as_the_opening_relaxed_A": 0.2}, "free_atom_moment_muB": {"r²SCAN+rVV10": 6.0, "HSE06+rVV10": 6.0, "rev-vdW-DF2": 6.0, "RPBE": 6.0}, "outcome": "In r²SCAN+rVV10 the opening holds the atom 7.8 eV more tightly than the perfect sheet does, so getting away costs more than passing.", "energies": {"barrier_from_above_eV": {"r²SCAN+rVV10": 4.21, "HSE06+rVV10": 4.35, "rev-vdW-DF2": 4.15, "RPBE": 4.13}, "binding_energy_eV": {"r²SCAN+rVV10": 8.42, "HSE06+rVV10": 8.56, "rev-vdW-DF2": 8.82, "RPBE": 7.81}, "top_over_the_free_atom_eV": {"r²SCAN+rVV10": -4.2, "HSE06+rVV10": -4.22, "rev-vdW-DF2": -4.67, "RPBE": -3.68}, "deepest_minimum_over_the_solid_metal_eV": {"r²SCAN+rVV10": -0.06}, "top_over_the_solid_metal_eV": {"r²SCAN+rVV10": 4.15}, "deepest_minimum_over_an_adatom_on_the_perfect_sheet_eV": {"r²SCAN+rVV10": -7.83, "HSE06+rVV10": -8.01, "rev-vdW-DF2": -8.14, "RPBE": -7.76}, "top_over_an_adatom_on_the_perfect_sheet_eV": {"r²SCAN+rVV10": -3.61, "HSE06+rVV10": -3.66, "rev-vdW-DF2": -4.0, "RPBE": -3.62}}, "agreement": {"barrier_from_above": "The 4 functionals span 0.22 eV (5% of r²SCAN+rVV10's value), and agree on the sign.", "binding_energy": "The 4 functionals span 1.01 eV (12% of r²SCAN+rVV10's value), and agree on the sign.", "top_over_the_free_atom": "The 4 functionals span 0.99 eV (24% of r²SCAN+rVV10's value), and agree on the sign."}, "rates": {"about": "log₁₀ of the passages a second of an atom at the upper landing, by Arrhenius's law with an assumed, and not calculated, attempt frequency of 10¹³ per second. It leaves out getting away on the far side, and the atom's leaving by easier ways.", "at_100_C": {"r²SCAN+rVV10": -43.9, "HSE06+rVV10": -45.8, "rev-vdW-DF2": -43.1, "RPBE": -42.8, "spread_in_decades": 3.0}, "at_400_C": {"r²SCAN+rVV10": -18.5, "HSE06+rVV10": -19.6, "rev-vdW-DF2": -18.1, "RPBE": -17.9, "spread_in_decades": 1.6}}, "landing_from_above": {"height_A": 1.41, "nearest_neighbours_A": {"C": [1.93, 1.93, 1.94]}, "guest_hirshfeld_moment_muB": 1.53, "guest_bader_charge_e": 1.29, "largest_move_of_a_sheet_atom_A": 0.74, "cell_moment_muB": {"r²SCAN+rVV10": 2.0, "HSE06+rVV10": 2.0, "rev-vdW-DF2": 2.0, "RPBE": 2.0}, "work_function_of_the_upper_face_eV": 3.59}, "top_of_the_path": {"height_A": -0.41, "nearest_neighbours_A": {"C": [1.85, 1.85, 1.86, 2.52, 2.52]}, "guest_hirshfeld_moment_muB": 1.39, "guest_bader_charge_e": 1.53, "largest_move_of_a_sheet_atom_A": 1.52, "cell_moment_muB": {"r²SCAN+rVV10": 2.0, "HSE06+rVV10": 2.0, "rev-vdW-DF2": 2.0, "RPBE": 2.0}, "work_function_of_the_upper_face_eV": 4.23, "energy_of_bending_the_sheet_alone_eV": 3.71}, "path": {"about": "From above to below, in r²SCAN+rVV10, without the finer mesh. Energies count from the landing from above, and the images' include the smearing's entropy.", "steps": [{"minimum_eV": 0.0, "height_A": 1.41, "nearest_neighbours_A": {"C": [1.93, 1.93, 1.94]}}, {"hop": "climbed", "top_eV": 4.21, "images_height_A": [1.41, 1.33, 1.19, 0.8, -0.41, -1.41], "images_eV": [0.0, 0.33, 1.03, 2.35, 4.21, 0.0], "images_cell_moment_muB": [2.0, 2.0, 2.0, 2.0, 2.0, 2.0]}, {"minimum_eV": 0.0, "height_A": -1.41, "nearest_neighbours_A": {"C": [1.93, 1.93, 1.94]}}], "crosses_this_far_from_the_axis_A": 0.1}, "structures": {"about": "Cartesian positions in Å, from r²SCAN+rVV10, of the guest and of 24 of the sheet's atoms about its way.", "cell": [[14.728, 0.0, 0.0], [-7.364, 12.755, 0.0], [0.0, 0.0, 14.0]], "empty": ["C 1.19 -0.51 0.00", "C -1.14 1.99 0.00", "C 0.15 1.29 0.00", "C -1.18 3.46 0.00", "C 1.15 -1.98 0.00", "C 2.40 -2.75 0.00", "C 2.46 0.05 0.00", "C 3.68 -0.68 0.00", "C 1.28 2.10 0.00", "C 2.53 1.46 0.00", "C 0.02 4.21 0.00", "C 1.25 3.53 0.00", "C 3.66 -2.09 0.00", "C 3.73 2.15 0.00", "C -3.73 -0.74 0.00", "C -3.72 -2.15 0.00", "C -2.50 -2.86 0.00", "C -2.50 -0.04 0.00", "C -1.37 -0.79 0.00", "C -3.65 2.10 0.00", "C -2.43 1.38 0.00", "C 0.00 -4.21 0.00", "C -1.28 -2.15 0.00", "C -0.02 -2.79 0.00"], "landing_from_above": ["W 0.00 0.00 1.80", "C 1.36 -0.78 0.66", "C -1.25 2.17 0.34", "C 0.00 1.57 0.67", "C -1.24 3.56 0.09", "C 1.26 -2.16 0.33", "C 2.47 -2.85 0.08", "C 2.50 -0.01 0.34", "C 3.70 -0.71 0.09", "C 1.25 2.17 0.34", "C 2.47 1.42 0.27", "C 0.00 4.26 0.03", "C 1.24 3.56 0.09", "C 3.69 -2.13 0.03", "C 3.68 2.13 0.05", "C -3.70 -0.71 0.08", "C -3.69 -2.13 0.02", "C -2.47 -2.85 0.08", "C -2.50 -0.01 0.33", "C -1.36 -0.78 0.66", "C -3.68 2.13 0.04", "C -2.47 1.42 0.27", "C 0.00 -4.25 0.03", "C -1.26 -2.16 0.33", "C 0.00 -2.85 0.26"], "top_of_the_path": ["W 0.11 -0.06 -1.02", "C 1.69 -0.98 -1.36", "C -1.27 2.24 -0.46", "C 0.00 1.78 -0.86", "C -1.25 3.60 -0.09", "C 1.34 -2.24 -0.74", "C 2.49 -2.88 -0.20", "C 2.61 -0.04 -0.74", "C 3.74 -0.71 -0.20", "C 1.29 2.28 -0.59", "C 2.50 1.45 -0.58", "C 0.00 4.29 -0.01", "C 1.26 3.61 -0.15", "C 3.71 -2.14 -0.08", "C 3.69 2.13 -0.18", "C -3.75 -0.71 -0.10", "C -3.71 -2.14 -0.01", "C -2.50 -2.90 -0.15", "C -2.58 -0.02 -0.46", "C -1.54 -0.89 -0.87", "C -3.68 2.13 -0.04", "C -2.49 1.44 -0.36", "C 0.00 -4.26 -0.18", "C -1.33 -2.25 -0.59", "C 0.00 -2.89 -0.58"]}, "run_times": ["relaxation with r²SCAN+rVV10 in our DFT code (2 atoms): 4 s on 8 vCPUs (AMD EPYC).", "starting structures, relaxed by the learned potential PET-MAD-S 1.6 (71 atoms): 60 s on 4 vCPUs (AMD EPYC).", "r²SCAN+rVV10 relaxations in our DFT code, with searches for lower electronic states, 17 runs (71 to 72 atoms): 126 to 320 s each on 16 vCPUs (AMD EPYC).", "a search for resting places and paths, by the learned potential PET-MAD-S 1.6 (72 atoms): 1,097 s on 8 vCPUs (AMD EPYC).", "r²SCAN+rVV10 climbing elastic band in our DFT code, with a search for lower electronic states at its top (72 atoms): 795 s on 16 vCPUs (AMD EPYC).", "single points in our DFT code, with searches for lower electronic states, by r²SCAN+rVV10, rev-vdW-DF2, RPBE, 4 runs (1 to 72 atoms): 28 to 466 s each on 16 vCPUs (AMD EPYC).", "HSE06+rVV10 single point in our DFT code, started from r²SCAN+rVV10's, with searches for lower electronic states, 4 runs (1 to 72 atoms): 18 to 37 s each on one H200.", "single points in our DFT code, with searches for lower electronic states, by r²SCAN+rVV10 (71 atoms): 140 s on 16 vCPUs (AMD EPYC).", "r²SCAN+rVV10 relaxation of the solid metal in our DFT code (1 atoms): 7 s on 8 vCPUs (AMD EPYC)."]}